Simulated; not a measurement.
{"formula": "Ca2Y4Sb3N2", "space_group": "I4/mmm", "property": "orbital make-up of the electronic states", "method": {"name": "r²SCAN+rVV10, with Löwdin's projections of the states", "program": "our DFT code", "known_error": "In our tests on 61 crystals, our DFT code and VASP agreed within 0.05 eV on a centre and 1 point on a share nine times in ten, but another choice of orbitals often changes a share by 10 to 60% of itself, and typically moves a centre by 0.1 eV, or by 0.3 for an early metal's d and 0.7 for a metal's p."}, "notes": ["Our DFT code projects the states on free atoms' orbitals, made orthogonal by Löwdin's method, and our own script averages over energy, so counts and shares are approximate.", "A shell's centre is the mean energy of the middle 80% of its filled states, over all its element's atoms, and its marks are the means around their 10% and 90% points. Its count includes its share of the bonds, so a formally empty shell has one too.", "What a shell has below the lowest energy that is counted, as in the 2s bands of N, O and F, is left out, so its count can be short.", "Energies are from the Fermi level, and states are counted down to −12 eV, or −17 for Sb 5s. A shell may have gaps between its marks, so its centre is a mean and needn't be a level. Weight in a distant band can pull a mark far out, and the centre too.", "Densities of states are of both spins, and are converged to about 5%, except beside narrow peaks and in dips. Those at the Fermi level are averaged over about 0.1 eV, so beside a steep edge they take in its tail.", "The rest of the states lies in shells that aren't named, such as most elements' outer s, or in no orbital, as between the atoms. Most metals' empty p shells aren't projected on, so their neighbours' counts and shares take in part of that weight.", "The empty d shell of Ca is projected on for the shares, and not for the counts.", "The d shells of Ca and Y are wide enough to take in part of the neighbours' states, so their weight in the filled states and at the Fermi level can be too high.", "These states are calculated without spin–orbit coupling, which would split Sb 5p."], "values": {"filled_shells": {"Y 4d": {"electrons_per_atom": 1.8, "centre_eV": -3.13, "lower_mark_eV": -6.7, "upper_mark_eV": -0.9}, "Sb 5s": {"electrons_per_atom": 1.6, "centre_eV": -9.7, "lower_mark_eV": -10.3, "upper_mark_eV": -8.6}, "Sb 5p": {"electrons_per_atom": 4.3, "centre_eV": -2.81, "lower_mark_eV": -4.2, "upper_mark_eV": -1.8}, "N 2p": {"electrons_per_atom": 4.3, "centre_eV": -3.14, "lower_mark_eV": -4.3, "upper_mark_eV": -2.0}}, "states_at_the_fermi_level_per_eV_per_atom": 0.25, "mean_states_per_eV_per_atom_in_ranges_from_the_fermi_level": {"−1.5 to 0 eV": 0.1, "−0.3 to 0 eV": 0.23, "0 to 0.3 eV": 0.27, "0 to 1.5 eV": 0.5}, "shares_at_the_fermi_level_percent": {"Y 4d": 78, "Sb 5p": 8, "Ca 3d": 5, "N 2p": 3, "the rest": 5}, "states_at_the_fermi_level_per_eV_per_atom_of_its_element": {"Ca 3d": 0.072, "Y 4d": 0.53, "Sb 5s": 0.003, "Sb 5p": 0.073, "N 2p": 0.038}}, "structure": {"cell": {"a": 4.687, "c": 24.802}, "sites": [["Ca", "4e", 0, 0, 0.3063], ["Y", "8g", 0, 0.5, 0.0853], ["Sb", "2a", 0, 0, 0], ["Sb", "4e", 0, 0, 0.1766], ["N", "4e", 0, 0, 0.4035]], "relaxed_in": "r²SCAN+rVV10", "starting_structure": "a calculated one from the Alexandria database"}, "ground_state": {"method": "r²SCAN+rVV10", "program": "our DFT code", "energy_above_hull_meV_per_atom": 104, "magnetic_order": "none"}, "notes_on_the_results": {"notes": ["Within 1.5 eV of the Fermi level the density of states, per eV and atom and averaged over about 0.1 eV, is highest (0.93) at +1.25 eV. Within 1.5 eV of the Fermi level it is lowest (0.002) at −0.75 eV."]}, "run_times": {"this_property": ["Our DFT code, r²SCAN+rVV10 single point with density of states, 2 runs (11 atoms, 8×8×8 k-mesh, 14×14×14 k-mesh for the density of states): 30 to 31 s each on 16 vCPUs (AMD EPYC).", "Of these, the runs added for the analysis of the shells (methods run: r²SCAN+rVV10) used 8.0 vCPU-minutes.", "Of these, the runs added for the analysis of the Fermi level (methods run: r²SCAN+rVV10) used 8.3 vCPU-minutes.", "A calculation may also rest on runs that weren't added for it."]}}